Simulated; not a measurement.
{"material": "amorphous SiO₂/largely crystalline HfO₂ with an oxide layer of 75% B and 25% Ag", "family": "dipole layers between amorphous silica and largely crystalline hafnia", "design": {"dopant": "Ag", "codopant": "B", "share": 75}, "added_cations_1e14_per_cm2": {"Ag": 1.81, "B": 5.44}, "method": "Learned potentials made this structure. NEP89 quenched the two films, and PET-MAD relaxed them, and then, with every mass set to 25 u, melted the middle of the stack at 5000 K, held it at 3200 K for 4.5 ps, cooled it to 1400 K in 9 ps and then to 100 K, and relaxed it. r²SCAN at 500 eV (PAW, Γ point, dipole correction) then relaxed it for up to 12 steps, towards 0.12 eV/Å. Atoms tagged 0 stayed where the potentials put them, and those tagged 2 moved as one body. The undoped stacks' and crystalline oxides' values were calculated beforehand in the DFT code, with the same PAW files. A threshold shift is the vacuum step of a blank, which is the same stack with a layer of HfO₂, less this stack's.", "check_against_measurements": "This method missed its check: for six elements, differences between mean shifts were 0.32 V off, where 0.25 was allowed and predicting no change gives 0.44. That supports a large change's direction, and not its size. The other quantities are unchecked. No measured shift was compared for Ag. No measured shift was compared for B.", "limits": "There is no silicon channel, gate metal or fixed charge, and the layer was put at the interface by hand. The potentials have no explicit long-range electrostatics. PET-MAD's energies favour large dipoles more than r²SCAN's do, so it probably exaggerates differences between layers. The slab's free faces can set its gap. The melt's height is fixed by an assumed volume for each oxide, which the added thickness mostly repeats.", "note": "This is one small glass. Its step scatters from glass to glass by 0.6 to 1.2 V, depending on the layer, so only the mean of many is a prediction. A state's shares are as the DFT code divides it among the atoms, and another division would give other shares.", "zero_of_the_shifts": "The blank only adds HfO₂ to HfO₂, which should shift nothing, yet its vacuum step lies 0.26 ± 0.05 V from that of the stack with no layer, for an unknown cause. So the zero of these shifts is unsure by about that much, and those from the blank were mostly more negative than the measured ones.", "threshold_shift_of_all_cells_V": {"mean": -0.613, "standard_error": 0.095, "cells": 127, "mean_from_the_stack_with_no_layer": -0.352}, "r2SCAN": {"vacuum_step_hafnia_less_silica_eV": -0.834, "slab_gap_eV": 3.375, "highest_filled_state_shares": {"O": 0.39, "Si": 0.0, "Hf": 0.04, "Ag": 0.56, "B": 0.0}, "lowest_empty_state_shares": {"O": 0.36, "Si": 0.0, "Hf": 0.6, "Ag": 0.01, "B": 0.03}, "threshold_shift_V": 0.38, "largest_force_left_eV_per_angstrom": 0.114, "dopants": {"Ag": {"effective_coordination_number": 3.58, "oxygen_bond_angstrom": 2.453, "share_of_its_oxygens_on_Si": 0.0, "share_of_its_oxygens_on_Hf": 1.0}, "B": {"effective_coordination_number": 2.98, "oxygen_bond_angstrom": 1.373, "share_of_its_oxygens_on_Si": 0.29, "share_of_its_oxygens_on_Hf": 0.65}}, "Si_O_Si_bridges": 45, "oxygens_on_one_Si": 6, "O_O_bonds": 0}, "structure_from_the_learned_potentials": {"cell_angstrom": [10.5, 10.5, 29.0], "elements": "O O Si Si Si O O O Si O O Si O O Si O Si O Si Si O O O O O Si O Si O O O O Si O Si Si O O Si O O O O Si O O O O O O Si O O Si O O O O O O Si O Si O Si Si O O O Si Si O O O O O O O Hf O O Hf O Hf O Hf Hf O Hf O Hf Hf O O Hf O O O Hf O O O O O O Hf O O Hf O O Hf O O Hf O Hf O Hf O Hf Hf Hf O Hf O Hf O O O Hf O O O O O O O O O Hf O O Hf O Ag B O B O B B O O O O O O B B O Ag", "tags": "111000111001100110111010000111100000001000100111101011110011111010111000221111211121221112211211222122211221112111112111122122111212121122111112111111111111111111", "positions_angstrom": [[4.824, 9.37, 10.899], [9.599, 0.937, 10.557], [0.743, 6.444, 11.027], [5.177, 0.056, 6.985], [10.236, 8.836, 7.371], [8.065, 0.122, 8.684], [2.384, 3.155, 12.949], [1.691, 10.302, 10.525], [6.322, 2.51, 11.44], [1.141, 4.42, 7.764], [4.697, 5.555, 5.804], [1.296, 3.389, 11.781], [7.912, 2.786, 11.584], [2.021, 5.082, 5.4], [1.091, 3.98, 6.198], [1.506, 7.762, 11.557], [4.461, 9.101, 12.478], [6.965, 6.523, 6.948], [9.118, 10.107, 9.777], [4.857, 4.723, 9.625], [1.074, 6.373, 9.444], [5.476, 10.496, 8.548], [8.033, 6.884, 9.32], [4.266, 1.364, 6.586], [8.49, 2.088, 6.955], [3.159, 6.142, 5.93], [2.283, 10.496, 5.614], [5.105, 0.234, 10.087], [1.218, 5.007, 11.604], [1.643, 2.516, 10.438], [5.187, 6.049, 10.491], [9.384, 10.019, 6.575], [2.674, 8.983, 6.128], [4.204, 9.258, 6.706], [2.622, 1.268, 6.598], [8.585, 3.684, 6.612], [8.774, 4.814, 7.792], [2.877, 6.382, 7.517], [2.267, 1.146, 9.8], [6.706, 0.15, 6.379], [2.934, 7.616, 5.246], [1.292, 8.655, 6.96], [0.971, 0.832, 16.432], [8.154, 0.487, 7.106], [1.854, 2.555, 6.02], [8.5, 9.053, 10.835], [3.234, 4.685, 9.441], [7.364, 10.234, 15.408], [5.525, 3.501, 10.443], [9.471, 7.399, 7.178], [5.484, 3.974, 13.814], [7.084, 4.106, 6.021], [7.17, 7.147, 11.835], [9.195, 1.833, 11.859], [6.282, 1.01, 10.866], [4.661, 7.493, 12.647], [10.009, 3.853, 5.765], [5.543, 4.683, 8.168], [2.916, 9.534, 12.73], [9.675, 6.662, 11.331], [8.358, 7.432, 10.802], [5.977, 5.236, 12.943], [1.577, 9.357, 11.856], [2.164, 1.002, 8.158], [5.706, 6.485, 11.958], [2.068, 5.464, 8.581], [10.363, 2.848, 12.265], [3.833, 1.223, 10.156], [5.65, 2.638, 12.915], [8.352, 6.4, 7.81], [6.032, 5.204, 6.694], [10.206, 9.215, 8.952], [9.388, 3.29, 22.109], [1.882, 10.151, 21.49], [1.938, 1.534, 19.973], [9.972, 3.599, 17.935], [7.204, 3.779, 17.344], [3.757, 1.348, 14.986], [3.324, 8.551, 21.939], [6.521, 3.959, 15.069], [4.656, 6.787, 18.264], [9.263, 8.122, 17.657], [9.966, 8.635, 23.754], [5.926, 3.703, 21.05], [1.913, 1.556, 23.415], [3.094, 1.515, 21.752], [5.444, 2.061, 18.262], [5.097, 5.762, 20.907], [3.696, 4.939, 18.229], [4.142, 3.333, 21.905], [8.699, 1.372, 21.904], [0.585, 10.411, 19.851], [10.08, 6.254, 17.764], [6.823, 4.707, 22.65], [5.927, 10.47, 20.847], [4.112, 0.719, 17.56], [9.779, 6.985, 21.868], [7.225, 7.698, 23.68], [5.95, 6.571, 22.729], [9.873, 4.812, 15.32], [9.893, 10.126, 21.614], [1.517, 3.507, 21.616], [1.994, 8.603, 23.569], [6.861, 1.999, 21.488], [2.07, 6.138, 17.644], [0.639, 6.877, 23.329], [1.736, 6.767, 21.63], [4.719, 1.477, 20.136], [6.055, 7.351, 19.67], [5.244, 9.236, 19.178], [1.905, 4.982, 23.638], [2.762, 1.959, 16.525], [1.93, 3.421, 17.973], [5.371, 9.906, 13.505], [8.498, 4.918, 18.446], [2.837, 8.113, 19.915], [8.732, 5.195, 21.87], [7.617, 9.208, 19.974], [0.737, 3.221, 19.638], [4.245, 3.347, 17.051], [1.172, 6.688, 19.515], [3.036, 5.128, 21.93], [0.524, 3.339, 23.31], [4.457, 9.013, 16.216], [8.395, 8.494, 22.275], [9.908, 1.374, 23.597], [3.722, 8.883, 18.025], [10.265, 5.104, 20.096], [9.02, 10.149, 18.298], [7.392, 10.288, 22.273], [0.659, 4.721, 16.656], [9.929, 5.165, 23.65], [0.06, 8.366, 19.406], [5.409, 8.343, 21.492], [7.445, 6.864, 21.256], [2.563, 5.019, 19.916], [3.954, 6.718, 22.99], [4.32, 10.475, 22.177], [8.134, 8.074, 15.965], [7.737, 4.37, 20.177], [5.282, 0.094, 15.347], [5.206, 3.871, 19.2], [0.203, 9.03, 16.548], [0.7, 10.224, 23.203], [9.001, 9.092, 14.036], [9.121, 1.188, 16.049], [2.755, 3.644, 14.168], [8.937, 0.778, 13.083], [6.7, 3.207, 16.201], [6.342, 1.877, 16.304], [7.899, 10.238, 19.058], [8.122, 9.159, 15.11], [9.903, 1.618, 20.098], [1.813, 9.87, 18.078], [3.977, 4.252, 14.299], [1.966, 3.587, 15.309], [7.012, 0.782, 19.041], [7.661, 6.833, 18.484], [0.982, 10.057, 16.938], [9.56, 10.055, 13.256], [0.281, 9.822, 12.687], [8.247, 6.091, 14.784]]}, "structure_after_r2SCAN": {"cell_angstrom": [10.5, 10.5, 29.0], "elements": "O O Si Si Si O O O Si O O Si O O Si O Si O Si Si O O O O O Si O Si O O O O Si O Si Si O O Si O O O O Si O O O O O O Si O O Si O O O O O O Si O Si O Si Si O O O Si Si O O O O O O O Hf O O Hf O Hf O Hf Hf O Hf O Hf Hf O O Hf O O O Hf O O O O O O Hf O O Hf O O Hf O O Hf O Hf O Hf O Hf Hf Hf O Hf O Hf O O O Hf O O O O O O O O O Hf O O Hf O Ag B O B O B B O O O O O O B B O Ag", "tags": "111000111001100110111010000111100000001000100111101011110011111010111000221111211121221112211211222122211221112111112111122122111212121122111112111111111111111111", "positions_angstrom": [[4.824, 9.322, 10.867], [9.613, 0.921, 10.555], [0.737, 6.429, 11.035], [5.177, 0.056, 6.985], [10.236, 8.836, 7.371], [8.065, 0.122, 8.684], [2.435, 3.125, 12.878], [1.709, 10.271, 10.514], [6.342, 2.47, 11.409], [1.141, 4.42, 7.764], [4.697, 5.555, 5.804], [1.3, 3.362, 11.759], [7.932, 2.764, 11.557], [2.021, 5.082, 5.4], [1.091, 3.98, 6.198], [1.483, 7.75, 11.573], [4.478, 9.044, 12.45], [6.965, 6.523, 6.948], [9.116, 10.101, 9.776], [4.858, 4.688, 9.622], [1.075, 6.366, 9.452], [5.476, 10.496, 8.548], [8.031, 6.876, 9.32], [4.266, 1.364, 6.586], [8.49, 2.088, 6.955], [3.159, 6.142, 5.93], [2.283, 10.496, 5.614], [5.103, 0.204, 10.089], [1.199, 4.984, 11.605], [1.633, 2.498, 10.41], [5.216, 6.003, 10.488], [9.384, 10.019, 6.575], [2.674, 8.983, 6.128], [4.204, 9.258, 6.706], [2.622, 1.268, 6.598], [8.585, 3.684, 6.612], [8.774, 4.814, 7.792], [2.877, 6.382, 7.517], [2.273, 1.124, 9.801], [6.706, 0.15, 6.379], [2.934, 7.616, 5.246], [1.292, 8.655, 6.96], [1.142, 0.622, 16.458], [8.154, 0.487, 7.106], [1.854, 2.555, 6.02], [8.506, 9.039, 10.831], [3.233, 4.678, 9.439], [7.415, 9.995, 15.473], [5.534, 3.451, 10.412], [9.471, 7.399, 7.178], [5.541, 3.918, 13.793], [7.084, 4.106, 6.021], [7.17, 7.135, 11.843], [9.204, 1.801, 11.865], [6.296, 0.962, 10.86], [4.631, 7.428, 12.617], [10.009, 3.853, 5.765], [5.543, 4.683, 8.168], [2.945, 9.502, 12.723], [9.663, 6.635, 11.333], [8.356, 7.422, 10.802], [6.016, 5.2, 12.936], [1.596, 9.347, 11.861], [2.164, 1.002, 8.158], [5.714, 6.446, 11.956], [2.068, 5.464, 8.581], [10.383, 2.807, 12.277], [3.836, 1.2, 10.168], [5.678, 2.594, 12.882], [8.352, 6.4, 7.81], [6.032, 5.204, 6.694], [10.206, 9.215, 8.952], [9.567, 3.075, 22.024], [2.061, 9.935, 21.405], [2.112, 1.327, 19.881], [10.127, 3.396, 17.824], [7.354, 3.617, 17.262], [3.858, 1.2, 14.886], [3.504, 8.336, 21.853], [6.592, 3.878, 15.026], [4.831, 6.566, 18.174], [9.449, 7.912, 17.597], [10.145, 8.419, 23.668], [6.108, 3.49, 20.968], [2.092, 1.34, 23.33], [3.272, 1.299, 21.667], [5.615, 1.857, 18.17], [5.284, 5.548, 20.824], [3.85, 4.715, 18.146], [4.321, 3.117, 21.819], [8.878, 1.156, 21.819], [0.769, 10.194, 19.77], [10.276, 6.068, 17.79], [7.002, 4.491, 22.564], [6.094, 10.251, 20.759], [4.316, 0.536, 17.406], [9.958, 6.769, 21.782], [7.404, 7.482, 23.595], [6.129, 6.355, 22.643], [10.012, 4.892, 15.298], [10.072, 9.91, 21.528], [1.696, 3.291, 21.53], [2.172, 8.387, 23.483], [7.033, 1.769, 21.368], [2.249, 5.963, 17.563], [0.818, 6.662, 23.243], [1.915, 6.551, 21.545], [4.881, 1.248, 20.03], [6.221, 7.13, 19.593], [5.43, 9.01, 19.062], [2.084, 4.766, 23.553], [2.905, 1.772, 16.445], [2.102, 3.257, 17.911], [5.444, 9.802, 13.455], [8.661, 4.723, 18.362], [3.049, 7.886, 19.862], [8.911, 4.979, 21.784], [7.806, 9.01, 19.876], [0.9, 3.004, 19.56], [4.408, 3.147, 16.964], [1.332, 6.471, 19.451], [3.215, 4.912, 21.844], [0.704, 3.124, 23.224], [4.534, 8.803, 16.093], [8.574, 8.278, 22.19], [10.087, 1.158, 23.511], [3.903, 8.572, 17.928], [10.442, 4.868, 20.039], [9.236, 9.963, 18.244], [7.571, 10.072, 22.187], [0.809, 4.587, 16.58], [10.108, 4.949, 23.564], [0.252, 8.167, 19.366], [5.588, 8.127, 21.406], [7.624, 6.657, 21.17], [2.739, 4.832, 19.839], [4.133, 6.502, 22.905], [4.499, 10.259, 22.091], [8.35, 7.872, 15.914], [7.91, 4.156, 20.083], [5.376, -0.07, 15.318], [5.356, 3.656, 19.127], [0.392, 8.808, 16.499], [0.879, 10.008, 23.117], [9.063, 9.023, 13.994], [9.127, 1.084, 16.377], [2.823, 3.537, 14.115], [8.924, 0.738, 13.075], [6.818, 3.082, 16.113], [6.507, 1.74, 16.185], [8.084, 10.038, 18.972], [8.233, 8.988, 15.111], [10.074, 1.409, 20.013], [2.032, 9.6, 18.017], [4.029, 4.166, 14.273], [2.05, 3.404, 15.254], [7.19, 0.572, 18.912], [7.827, 6.621, 18.408], [1.177, 9.825, 16.899], [9.583, 10.034, 13.248], [0.32, 9.869, 12.684], [8.43, 6.0, 14.316]]}, "run_times": ["melt and quench of 2 cells with the learned potential PET-MAD, 64 runs (162 atoms): 2,825 to 5,617 s each on 4 vCPUs (AMD EPYC, Intel Xeon).", "r²SCAN relaxation, 127 runs (162 atoms): 125 to 1,172 s each on 16 vCPUs (AMD EPYC, Intel Xeon).", "HSE06 single point, 4 runs (162 atoms): 470 to 717 s each on 16 vCPUs (AMD EPYC, Intel Xeon)."]}